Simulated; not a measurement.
{"formula": "C16H12ClFO3S", "space_group": "P-1", "property": "spin–orbit splittings at the band edges", "method": {"name": "r²SCAN with spin–orbit coupling", "program": "dft", "known_error": "In our tests on 11 semiconductors with no atom heavier than tellurium, r²SCAN's split-off energies were typically 5% under the measured ones (in Carrier and Wei, arXiv:cond-mat/0403409), while its gaps are usually too narrow, and its spin splittings have had only one test against measurement (Sakano et al., arXiv:1205.3005)."}, "notes": ["The bands, and so the gap, were made self-consistent with spin–orbit coupling, with no atom moved.", "The crystal has an inversion, which with time reversal keeps every level twofold, so no band's spins are split.", "Coordinates of k are in the reciprocal axes of the conventional cell.", "The remaining notes are on the crystal's structure and ground state.", "In a crystal of molecules, the gap in r²SCAN+rVV10 was typically 35 to 45% narrower than by G₀W₀ in our tests."], "values": {"r²SCAN_gap_without_the_coupling_eV": 3.5, "r²SCAN_gap_with_the_coupling_eV": 3.5, "valence_top_at": "zone-boundary point k = (0, 0, 0.5)", "conduction_bottom_at": "Γ", "valence_spin_splitting_meV": 0, "valence_spin_splitting_coefficient_α_eV_Å": 0, "conduction_spin_splitting_meV": 0, "conduction_spin_splitting_coefficient_α_eV_Å": 0}, "structure": {"cell": {"a": 8.21, "b": 9.751, "c": 9.933, "alpha": 73.99, "beta": 67.09, "gamma": 74.77}, "sites": [["C", "2i", 0.0148, 0.2954, 0.4979], ["C", "2i", 0.0851, 0.9188, 0.3381], ["C", "2i", 0.089, 0.0065, 0.6376], ["C", "2i", 0.1259, 0.776, 0.4061], ["C", "2i", 0.1117, 0.6493, 0.0049], ["C", "2i", 0.1556, 0.6045, 0.8714], ["C", "2i", 0.1774, 0.5695, 0.1177], ["C", "2i", 0.1912, 0.2219, 0.4719], ["C", "2i", 0.2286, 0.078, 0.5401], ["C", "2i", 0.2721, 0.4749, 0.8427], ["C", "2i", 0.2917, 0.4384, 0.0919], ["C", "2i", 0.3175, 0.4255, 0.701], ["C", "2i", 0.3367, 0.3964, 0.9562], ["C", "2i", 0.387, 0.3227, 0.1742], ["C", "2i", 0.3979, 0.9171, 0.8952], ["C", "2i", 0.4811, 0.2222, 0.0858], ["H", "2i", 0.014, 0.592, 0.554], ["H", "2i", 0.1156, 0.8952, 0.693], ["H", "2i", 0.0971, 0.6702, 0.7886], ["H", "2i", 0.1425, 0.6076, 0.2195], ["H", "2i", 0.199, 0.3991, 0.6957], ["H", "2i", 0.2641, 0.7212, 0.3827], ["H", "2i", 0.2722, 0.9165, 0.9897], ["H", "2i", 0.3654, 0.021, 0.5186], ["H", "2i", 0.4215, 0.3291, 0.6908], ["H", "2i", 0.3687, 0.9353, 0.7932], ["H", "2i", 0.3634, 0.5107, 0.6052], ["H", "2i", 0.4574, 0.0065, 0.8915], ["O", "2i", 0.3176, 0.4615, 0.378], ["O", "2i", 0.4524, 0.2656, 0.9532], ["O", "2i", 0.4679, 0.7737, 0.6182], ["S", "2i", 0.3717, 0.3139, 0.3554], ["Cl", "2i", 0.0356, 0.1876, 0.9675], ["F", "2i", 0.2211, 0.9882, 0.245]], "relaxed_in": "r²SCAN+rVV10", "starting_structure": "a measured one from the Crystallography Open Database"}, "ground_state": {"method": "r²SCAN+rVV10", "program": "dft", "energy_above_hull_meV_per_atom": 252, "magnetic_order": "none"}, "notes_on_the_results": {"notes": ["Without the coupling, neither edge is a threefold level that lies clear of the other bands, so no split-off energy is given."]}, "run_times": {"this_property": ["r²SCAN single point, 2 runs (68 atoms): 26 s (18 k-points) and 50 s (60 k-points) on 16 vCPUs (Intel Xeon).", "r²SCAN single point with band energies, 2 runs (68 atoms, 18 k-points): 29 s (bands at 15 k-points) and 49 s (bands at 68 k-points) on 16 vCPUs (Intel Xeon).", "r²SCAN+SOC single point with band energies (68 atoms, 18 k-points, with a search for the band edges over many further k-points): 59 s on 16 vCPUs (Intel Xeon).", "Together these used 57 vCPU-minutes."]}}